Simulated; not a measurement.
{"formula": "Sc2NiRhIn4", "space_group": "Amm2", "property": "electric field gradients and quadrupole couplings", "method": {"name": "r²SCAN", "program": "our DFT code", "known_error": "In our tests on 74 crystals, 83 quadrupole couplings of various elements lay typically 10% from the measured ones, and within 25% four times in five, though small ones can be far off."}, "notes": ["The gradients are for atoms at rest. Vzz is the tensor's principal value of largest size. A coupling is the size of eQVzz/h, for the isotope's tabulated quadrupole moment Q (Stone, IAEA, INDC(NDS)-0833, 2021). A site's number counts its element's sites in the structure's order.", "Spin–orbit coupling is left out, which can move the gradients at and beside In. In our tests it moved some heavy elements' by next to nothing, and Bi's in Bi₂Se₃ by over half.", "The gradient at Ni is less sure than the known error says. In our repeats of gradients over 0.3 × 10²¹ V/m² that passed our other checks, our DFT code's and VASP's sizes differed by over a quarter at 17 of 48 sites of Ni and 12 of 44 of Ir, against 4% of all others."], "caution": "Some of these results are doubtful; see the notes after them.", "values": {"sites": {"Sc1": {"Vzz_1e21_V_per_m2": 3.01, "asymmetry": 0.86, "isotope": "45Sc", "quadrupole_coupling_size_MHz": 16.0, "highest_NQR_line_MHz": 3.16}, "Sc2": {"Vzz_1e21_V_per_m2": -3.96, "asymmetry": 0.93, "isotope": "45Sc", "quadrupole_coupling_size_MHz": 21.1, "highest_NQR_line_MHz": 4.09}, "Ni": {"Vzz_1e21_V_per_m2": -1.75, "asymmetry": 0.68, "isotope": "61Ni", "quadrupole_coupling_size_MHz": 6.86, "highest_NQR_line_MHz": 3.69}, "Rh": {"Vzz_1e21_V_per_m2": -2.04, "asymmetry": 0.86}, "In1": {"Vzz_1e21_V_per_m2": 7.37, "asymmetry": 0.25, "Vzz_axis": "towards a neighbouring In", "isotope": "115In", "quadrupole_coupling_size_MHz": 138, "highest_NQR_line_MHz": 22.8}, "In2": {"Vzz_1e21_V_per_m2": 8.72, "asymmetry": 0.13, "Vzz_axis": "at 50° to its shortest bond (to Ni)", "isotope": "115In", "quadrupole_coupling_size_MHz": 163, "highest_NQR_line_MHz": 27.1}}}, "structure": {"cell": {"a": 7.466, "b": 4.217, "c": 9.957}, "sites": [["Sc", "2a", 0, 0, 0], ["Sc", "2b", 0.5, 0, 0.1379], ["Ni", "2a", 0, 0, 0.2806], ["Rh", "2b", 0.5, 0, 0.855], ["In", "4c", 0.1956, 0, 0.7092], ["In", "4c", 0.2916, 0, 0.4272]], "relaxed_in": "r²SCAN", "starting_structure": "a calculated one from the Open Quantum Materials Database"}, "ground_state": {"method": "r²SCAN", "program": "our DFT code", "energy_above_hull_meV_per_atom": 39, "magnetic_order": "none"}, "notes_on_the_results": {"notes": ["By Löwdin's projections, In1's p orbital along the axis of Vzz holds 0.77 electrons, and the two across it 0.85 each on average; In2's p orbital along the axis of Vzz holds 0.74 electrons, and the two across it 0.83 each on average. These counts move charge from anions to cations, so they compare only between sites with like neighbours, and to about 0.03 electron. In our tests an imbalance of under 0.2 electron followed the gradient poorly.", "At Sc1, Sc2, Ni and Rh, a coarser mesh of k-points may change the gradient by up to a quarter, or by 0.04 × 10²¹ V/m² where it is small.", "Where the asymmetry is near 1, Vzz's sign and axis say little."]}, "run_times": {"this_property": ["Our DFT code, r²SCAN single point with electric field gradients, 2 runs (8 atoms): 16 s (1,344 k-points) and 64 s (2,700 k-points) on 16 vCPUs.", "Our DFT code, r²SCAN single point (8 atoms, 600 k-points): 97 s on 4 vCPUs (Intel Xeon).", "Together these used 28 vCPU-minutes."]}}